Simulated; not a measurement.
{"formula": "NaCuMnTe3", "space_group": "P2_1/m", "property": "band gap", "method": {"name": "HSE06, without phonons or spin–orbit coupling", "program": "dft", "known_error": "In our tests HSE06 left no gap in two magnets that are measured to have one of about 1 eV or more."}, "notes": ["The calculation keeps the crystal's symmetry, so it could miss a gap that needs orbitals or charges to order, or atoms to pair.", "The remaining notes are on the crystal's structure and ground state.", "r²SCAN+rVV10 can give a metal moments that are too large, or that the real one lacks, and can choose the wrong order."], "values": {"band_gap_eV": 0.0}, "structure": {"cell": {"a": 8.413, "b": 3.994, "c": 9.321, "beta": 105.52}, "sites": [["Na", "2e", 0.197, 0.25, 0.2587], ["Cu", "2e", 0.0683, 0.25, 0.5827], ["Mn", "2e", 0.6763, 0.25, 0.1554], ["Te", "2e", 0.111, 0.25, 0.8744], ["Te", "2e", 0.5535, 0.25, 0.85], ["Te", "2e", 0.7496, 0.25, 0.4602]], "relaxed_in": "r²SCAN+rVV10", "starting_structure": "a calculated one from the Alexandria database"}, "ground_state": {"method": "r²SCAN+rVV10", "program": "dft", "energy_above_hull_meV_per_atom": 29, "band_gap_eV": 0.0, "band_gap_with_spin_orbit_eV": 0.0, "magnetic_order": "ferromagnetic"}, "notes_on_the_results": {"notes": ["Neither spin has a gap at the Fermi level in HSE06."]}, "run_times": {"this_property": ["HSE06 single point with band energies, 2 runs (12 atoms, 48 k-points, bands at 10 k-points, spin-polarised): 2.2 to 2.7 min each on 16 vCPUs (Intel Xeon).", "PBEsol+U single point, 2 runs (12 atoms, 12 k-points, spin-polarised): 11 s each on 4 vCPUs (Intel Xeon).", "PBEsol+U search for the lowest filling of the orbitals (12 atoms, 12 k-points, spin-polarised, light settings): 16 s on 4 vCPUs (Intel Xeon).", "Together these used 80 vCPU-minutes."]}}